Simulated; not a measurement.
{"formula": "SrMn2AsP", "space_group": "I4mm", "property": "band gap and magnetic moments under pressure", "method": {"name": "r²SCAN, from cells of slightly less and more volume with the shape and atoms relaxed, at 0 K", "program": "dft", "known_error": "In our tests of r²SCAN on nine mostly stiff crystals without moments, the gap's dE/d ln V was on average 1.0 eV from the measured one and its dE/dP 7 meV per GPa, though a soft crystal's error per GPa can be many times that, and those tests say nothing of a magnet's slopes."}, "notes": ["The remaining notes are on the crystal's structure and ground state.", "r²SCAN can choose the wrong magnetic order, or give one to a crystal that really has none."], "caution": "The crystal's structure or ground state is in some doubt; see the notes after the results.", "values": {"gap_slope_with_pressure_meV_per_GPa": -44.7, "gap_slope_with_log_volume_eV": 2.36, "least_direct_gap_slope_with_log_volume_eV": 1.77, "log_moment_slope_with_log_volume": 0.4, "hydrostatic_bulk_modulus_GPa": 52.9}, "structure": {"cell": {"a": 4.025, "c": 12.824}, "sites": [["Sr", "2a", 0, 0, 0], ["Mn", "4b", 0, 0.5, 0.2427], ["As", "2a", 0, 0, 0.3618], ["P", "2a", 0, 0, 0.6361]], "relaxed_in": "r²SCAN", "starting_structure": "a calculated one from the Open Quantum Materials Database"}, "ground_state": {"method": "r²SCAN", "program": "dft", "energy_above_hull_meV_per_atom": 6, "band_gap_eV": 0.49, "magnetic_order": "antiferromagnetic"}, "notes_on_the_results": {"notes": ["With 2% less and more volume (steps of 0.02 in ln V), and the shape and atoms relaxed, in the same magnetic order, the pressure changes by +1.10 and −1.02 GPa, which is a bulk modulus of 52.9 GPa. Each 1% of volume changes a by 0.29% and c by 0.43%.", "The r²SCAN gap changes by −48 meV when squeezed and by +47 meV when stretched, so dE/d ln V is 2.36 eV and dE/dP is −44.7 meV per GPa.", "The least direct gap changes by −35 meV when squeezed and by +35 meV when stretched, so its dE/d ln V is 1.77 eV and its dE/dP is −33.4 meV per GPa.", "The integral of the spin density's size, which is 1.70 μB per atom, changes by −0.83% when squeezed and by +0.78% when stretched, so d ln m/d ln V is 0.40.", "The remaining notes are on the crystal's structure and ground state.", "Without a U, the gap in r²SCAN of a compound with moments on an open d shell can be several times too narrow."]}, "run_times": {"this_property": ["r²SCAN relaxation in a fixed cell, 5 runs (5 atoms, 400 k-points, spin-polarised): from 8 s (1 step) to 17 s (3 steps) on 16 vCPUs (AMD EPYC), summing to 54 s.", "r²SCAN single point with band energies, 3 runs (5 atoms, 400 k-points, spin-polarised): from 25 s (bands at 62 k-points) to 26 s (bands at 63 k-points) on 4 vCPUs (AMD EPYC), summing to 76 s.", "Together these used 19 vCPU-minutes."]}}